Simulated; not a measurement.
{"step": "IrF6* → IrF5* + F*", "face": "Ir(100)", "about": "Part of a network of reactions for the thermal atomic layer deposition of Ir on itself. The slab was cut from the crystal at rev-vdW-DF2's lattice (a = 3.859 Å), and is 7.7 Å thick, with its lowest 60% of atoms held. In rev-vdW-DF2 its surface energy is 22% above that of the lowest face that was tried, (111). In rev-vdW-DF2's tests of this slab with Cl, CO and an adatom, a finer k-mesh than the energies' moved an energy of adsorption by up to 0.009 eV (0.5%), a wider cell (where the site was the same) by 0.02 eV (0.9%), and more held layers by 0.06 eV (3.3%), where the percentages are of those energies' mean size. This face is as it was cut. A real clean Ir(100) takes on a denser, nearly hexagonal top layer, which many adsorbates undo, and which wasn't calculated.", "method": "Plane-wave PAW DFT in our DFT code. rev-vdW-DF2 made the structures and vibrations, from starts that learned potentials proposed, and r²SCAN+rVV10, optB88-vdW and RPBE are single points on those structures. optB88-vdW is close kin to rev-vdW-DF2, so their agreement shows little, and RPBE has no dispersion, so it binds large fragments too weakly. A star marks what is adsorbed. Each fragment is alone in its cell on a clean face, where a film that grows is crowded and rough. Energies are electronic, with no zero-point energy unless they say so. The slab is Ir80, with its lowest 48 atoms held, in a cell of 1.19 nm² by 25 Å, with a dipole correction. Its k-mesh is 2×2 shifted for structures and 3×3 shifted for energies, which are extrapolated from a Gaussian smearing of 0.2 eV. Each energy had a search for lower electronic states. rev-vdW-DF2's also tested for a magnet, and the other methods have spin only where it found one. Wavenumbers are with the slab held still, so by the reduced mass the stretch of a bond to one of its atoms is too low, by up to about half where that atom is much the lighter. Reactants and products are each at their lowest found, and apart, from runs that aren't among those timed here. For a metal complex that any cycle doses, a whole silane, H2, O2, O3 and N2O, that is only among the forms in which it lands from the gas. Free molecules and solids were relaxed in rev-vdW-DF2 too, in cells and meshes of their own, and each method has one cutoff for them and the slab. Atoms count as bonded within 1.22 times the sum of their covalent radii plus 0.1 Å, and hollows of different stacking aren't told apart.", "search": "The learned potential PET-MAD began 18 scans and 40 guesses with the bonds half made, and refined the lowest, which it also tried at 24 other places. Another learned potential climbed from 32 copies of the lowest tops. DFT tried 1 of the lowest paths, and a lower one may exist. Moves between sites and conformers are taken to be faster than the step. One calculator jumped between all these structures, which is the likely cause of any warning on its trajectory's energy.", "known_errors": ["Against 15 barriers of small molecules on Ru, Rh, Ir and NiAl, derived from measurements (three are those of functionals that match molecular beams, one of them RPBE), the mean absolute error was 0.41 eV (46% of the mean size) in rev-vdW-DF2, 0.50 (55%) in r²SCAN+rVV10, 0.35 (39%) in optB88-vdW and 0.16 (18%) in RPBE. On average rev-vdW-DF2 put the 7 from the gas 0.56 eV (77%) too low, the 5 splittings on the surface 0.29 eV (31%) too low and the 3 recombinations 0.28 eV (22%) too high. In rev-vdW-DF2, 29 differences between them of over 0.2 eV (0.87 on average) were 58% off, and 86% had the right sign. So rev-vdW-DF2 missed our pass mark (0.2 eV and 25%, with differences under 50% off and 85% right in sign). RPBE met it. Trends between faces are barely tested. No measured case had a halogen, a precursor or a large ligand, or was on Mo or a silicide.", "In all 26 whole reactions that were checked against tabulated enthalpies (of metal halides, carbonyls and RuO₄), all four methods put the way from the gaseous precursor to the film too far uphill, by a mean 1.6 to 1.9 eV a molecule (47% to 57% of the mean size). Their spread doesn't show this error, and how it's shared among the steps is unknown.", "A random 162 steps were searched again on PET-MAD alone, about three times as hard and from another seed. In rev-vdW-DF2 its top was over 0.1 eV lower (about 14% of a typical barrier) in 24, and that much higher in 11. Only 10 of the lower ones were converged saddles that lead to the products, and those were at most 0.5 eV lower.", "As a test of the program alone, VASP made r²SCAN+rVV10 single points on the same structures for 1099 steps of smaller fragments without spin. Its barriers differed from our DFT code's by a mean 0.004 eV (0.6% of their mean size), and by at most 0.03."], "outcome": "The top is a saddle that was converged on DFT's forces, with a negative curvature along its mode. DFT relaxations from its two sides gave the structures before and after it. Those could stop at 0.05 eV/Å, so either may be a shelf and no true minimum.", "top_above_the_reactants_eV": {"rev-vdW-DF2": 0.07, "r²SCAN+rVV10": 0.1, "optB88-vdW": 0.07, "RPBE": 0.04, "range": "0.06 eV, of values near zero (0.03 eV without RPBE)"}, "top_above_the_free_molecule_eV": {"rev-vdW-DF2": -2.32, "r²SCAN+rVV10": -2.77, "optB88-vdW": -2.51, "RPBE": -1.0, "range": "1.77 eV, 82% of their mean size (0.45 eV without RPBE)", "signs": "agree"}, "reaction_energy_eV": {"rev-vdW-DF2": -1.43, "r²SCAN+rVV10": -1.65, "optB88-vdW": -1.35, "RPBE": -1.24, "range": "0.41 eV, 29% of their mean size (0.30 eV without RPBE)", "signs": "agree"}, "rates": {"about": "By transition-state theory, at kT/h over the highest in free energy of the top and the two sides, with no tunnelling, diffusion or count of equivalent paths. Where two fragments meet, a constant is per site, and is to be multiplied by both coverages. The adsorbate's atoms vibrate harmonically on a rigid slab, with imaginary modes and those under 50 cm⁻¹ raised to that, which understates the entropy of what is loosely bound.", "°C": [200, 300, 400], "forward": {"rev-vdW-DF2_zero_point_change_to_the_top_eV": -0.01, "rev-vdW-DF2_prefactor_over_the_top_at_300_°C_per_s": "5.8e+12", "log10_rate_constant_per_s": {"rev-vdW-DF2": [12.2, 12.3, 12.4], "r²SCAN+rVV10": [11.9, 12.0, 12.2], "optB88-vdW": [12.2, 12.3, 12.4], "RPBE": [12.5, 12.5, 12.6], "range": [0.6, 0.5, 0.4], "range_without_RPBE": [0.3, 0.3, 0.2]}}, "backward": {"rev-vdW-DF2_zero_point_change_to_the_top_eV": 0.0, "rev-vdW-DF2_prefactor_over_the_top_at_300_°C_per_s": "6.6e+12", "log10_rate_constant_per_s": {"rev-vdW-DF2": [-3.1, -0.3, 1.6], "r²SCAN+rVV10": [-5.8, -2.5, -0.2], "optB88-vdW": [-2.2, 0.4, 2.3], "RPBE": [-0.8, 1.6, 3.3], "range": [5.0, 4.1, 3.5], "range_without_RPBE": [3.6, 2.9, 2.5]}}, "from_the_gas": {"about": "Of an ideal gas that is trapped at every collision, and then either leaves or takes this step, on 15 sites a nm².", "collisions_per_site_and_s_at_10_Pa": [4600.0, 4200.0, 3900.0], "log10_chance_per_collision": {"rev-vdW-DF2": [0.0, 0.0, 0.0], "r²SCAN+rVV10": [0.0, 0.0, 0.0], "optB88-vdW": [0.0, 0.0, 0.0], "RPBE": [0.0, 0.0, 0.0], "range": [0.0, 0.0, 0.0], "range_without_RPBE": [0.0, 0.0, 0.0]}}}, "in_rev-vdW-DF2": {"apart": {"IrF6*": "Ir to 1 Ir; F to 1 Ir (×3)", "IrF5*": "Ir to 4 Ir; F to 1 Ir (×4)", "F*": "F to 2 Ir"}, "along_the_path": {"before": {"eV_against_the_top_on_the_structures_mesh": -0.06, "parting_Ir1–F6_Å": 2.18, "bonded": "Ir to 1 Ir; F to 1 Ir (×3)"}, "top": {"eV_against_the_top_on_the_structures_mesh": 0.0, "parting_Ir1–F6_Å": 2.5, "bonded": "Ir to 1 Ir; F to 1 Ir (×3)"}, "after": {"eV_against_the_top_on_the_structures_mesh": -1.09, "parting_Ir1–F6_Å": 3.47, "bonded": "Ir to 1 Ir; F to 1 Ir (×3); F to 2 Ir"}}, "at_the_top": {"bonds_to_the_slab_Å": {"Ir1–Ir(s)": [2.57], "F4–Ir(s)": [2.06], "F5–Ir(s)": [2.08], "F6–Ir(s)": [1.99]}, "own_bonds_Å": {"Ir1–F2": 1.9, "Ir1–F3": 1.89, "Ir1–F4": 2.09, "Ir1–F5": 2.13, "Ir1–F7": 1.88}, "bader_charge_e": -1.35, "bader_charges_e": {"Ir1": 1.79, "F2": -0.52, "F3": -0.46, "F4": -0.57, "F5": -0.57, "F6": -0.55, "F7": -0.47}, "work_function_eV": {"clean": 5.81, "with_it": 7.0}, "d_band_centre_of_the_bonded_atoms_when_clean_eV": -2.02, "largest_move_of_a_slab_atom_Å": 0.08, "wavenumbers_cm-1": "138i 47 54 65 85 102 110 160 186 196 220 240 263 305 349 427 430 475 586 605 617", "structure_Å": "Ir1 0.00 0.00 2.61; F2 0.10 -1.81 3.17; F3 -1.25 0.72 3.83; F4 -0.03 2.02 2.07; F5 -1.95 -0.61 1.99; F6 2.31 -0.70 1.94; F7 1.40 0.65 3.68; Ir(s) 0.13 -0.33 0.06; Ir(s) 0.12 2.45 0.06; Ir(s) -2.64 -0.34 0.05; Ir(s) 2.87 -0.34 0.06"}}, "run_times": ["a search for a fragment's poses with the learned potential PET-MAD (87 atoms): 907 s on 16 vCPUs (AMD EPYC).", "a search for a step's saddles with the learned potential PET-MAD (87 atoms): 1,898 s on 16 vCPUs (AMD EPYC).", "rev-vdW-DF2 search for a saddle and its ends in our DFT code, with the learned potential PET-MAD choosing the steps, 2 runs (87 atoms): 634 to 813 s each on 16 vCPUs (AMD EPYC).", "rev-vdW-DF2 relaxation of a slab in our DFT code (80 atoms): 58 s on 16 vCPUs (Intel Xeon).", "rev-vdW-DF2 single point on a slab in our DFT code, with a search for lower electronic states, 3 runs (80 to 87 atoms): 29 to 1,382 s each on 16 vCPUs (AMD EPYC, Intel Xeon).", "r²SCAN+rVV10 single point on a slab in our DFT code, with a search for lower electronic states, 2 runs (80 to 87 atoms): 193 to 573 s each on 16 vCPUs (AMD EPYC, Intel Xeon).", "optB88-vdW single point on a slab in our DFT code, with a search for lower electronic states, 2 runs (80 to 87 atoms): 49 to 77 s each on 16 vCPUs (AMD EPYC).", "RPBE single point on a slab in our DFT code, with a search for lower electronic states, 2 runs (80 to 87 atoms): 56 to 60 s each on 16 vCPUs (AMD EPYC).", "searches for saddles and their ends with a learned potential, and not DFT (87 atoms): 21 s on one shared H100.", "rev-vdW-DF2 force constants of an adsorbate by finite differences in our DFT code, 2 runs (87 atoms): 869 to 921 s each on 16 vCPUs (Intel Xeon)."]}